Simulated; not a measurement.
{"formula": "CsK2Mn3(P2O7)2Cl", "space_group": "P2/c", "property": "orbital make-up of the electronic states", "method": {"name": "r²SCAN+U (U = 1.7 eV on Mn), with Löwdin's projections of the states", "program": "our DFT code", "known_error": "In our tests on eleven compounds of Cr to Ni, VASP's U, which acts on other orbitals than our DFT code's, gave the d states 1 to 9 points more of the valence edge, in one made the lowest empty state another band's, and moved the d states' centre up by up to 0.4 eV and the anion's p down by up to 0.6 in the five where those were compared, while another choice of orbitals often changes a share by 10 to 60% of itself."}, "notes": ["Our DFT code projects the states on free atoms' orbitals, made orthogonal by Löwdin's method, and our own script averages over energy, so counts and shares are approximate.", "A shell's centre is the mean energy of the middle 80% of its filled states, over all its element's atoms, and its marks are the means around their 10% and 90% points. Its count includes its share of the bonds, so a formally empty shell has one too.", "What a shell has below the lowest energy that is counted, as in the 2s bands of N, O and F, is left out, so its count can be short.", "Energies are from the valence-band top, and states are counted down to −12 eV, or −17 for Cs 5p and K 3p. A shell may have gaps between its marks, so its centre is a mean and needn't be a level. Weight in a distant band can pull a mark far out, and the centre too.", "The U lowers the filled states of the shell that it acts on and raises the empty ones, so these figures depend on its size.", "The shares of the highest filled and the lowest empty state are means over any states that are degenerate with them. Those within 0.3 eV can differ, since a flatter band nearby can outweigh that state.", "The empty d shell of Cs isn't projected on, so the other atoms' shares take in part of that weight.", "These states are calculated without spin–orbit coupling, which would split Cs 5p.", "The remaining notes are on the crystal's structure and ground state.", "In our tests on oxides of divalent Mn or Ni, the gap in r²SCAN with a U was mostly too narrow, by up to 1.8 eV.", "r²SCAN+U can choose the wrong magnetic order, or give one to a crystal that really has none."], "caution": "Some of these results are doubtful; see the notes after them.", "values": {"filled_shells": {"Cs 5p": {"electrons_per_atom": 6.0, "centre_eV": -7.37, "lower_mark_eV": -7.7, "upper_mark_eV": -6.4}, "K 3p": {"electrons_per_atom": 6.0, "centre_eV": -11.81, "lower_mark_eV": -11.9, "upper_mark_eV": -11.7}, "Mn 3d": {"electrons_per_atom": 5.2, "centre_eV": -2.1, "lower_mark_eV": -4.7, "upper_mark_eV": -0.4}, "P 3p": {"electrons_per_atom": 1.1, "centre_eV": -6.15, "lower_mark_eV": -9.4, "upper_mark_eV": -3.0}, "O 2p": {"electrons_per_atom": 5.1, "centre_eV": -3.88, "lower_mark_eV": -7.4, "upper_mark_eV": -1.5}, "Cl 3p": {"electrons_per_atom": 5.7, "centre_eV": -1.83, "lower_mark_eV": -3.3, "upper_mark_eV": -1.1}}, "shares_within_0.3_eV_of_the_valence_band_top_percent": {"Mn 3d": 57, "O 2p": 36, "P 3p": 1, "Cl 3p": 1, "the rest": 5}, "shares_within_0.3_eV_of_the_conduction_band_bottom_percent": {"Mn 3d": 13, "O 2p": 3, "P 3p": 1, "the rest": 83}, "shares_of_the_highest_filled_state_percent": {"Mn 3d": 58, "O 2p": 35, "P 3p": 1, "the rest": 6}, "shares_of_the_lowest_empty_state_percent": {"Mn 3d": 8, "O 2p": 1, "P 3p": 1, "the rest": 90}}, "structure": {"cell": {"a": 7.619, "b": 5.386, "c": 18.998, "beta": 100.96}, "sites": [["Cs", "2e", 0, 0.2037, 0.25], ["K", "4g", 0.4152, 0.223, 0.0849], ["Mn", "2f", 0.5, 0.7171, 0.25], ["Mn", "4g", 0.1085, 0.2127, 0.4603], ["P", "4g", 0.0947, 0.3104, 0.6267], ["P", "4g", 0.2905, 0.2822, 0.9014], ["O", "4g", 0.0907, 0.118, 0.5661], ["O", "4g", 0.0958, 0.2806, 0.8474], ["O", "4g", 0.0984, 0.426, 0.0979], ["O", "4g", 0.2291, 0.2568, 0.6932], ["O", "4g", 0.29, 0.4977, 0.4515], ["O", "4g", 0.3003, 0.0368, 0.9419], ["O", "4g", 0.427, 0.3017, 0.854], ["Cl", "2f", 0.5, 0.2193, 0.25]], "relaxed_in": "r²SCAN+U (U = 1.7 eV on Mn)", "starting_structure": "a measured one from the Crystallography Open Database"}, "ground_state": {"method": "r²SCAN+U", "program": "our DFT code", "energy_above_hull_meV_per_atom": 0, "magnetic_order": "antiferromagnetic"}, "notes_on_the_results": {"notes": ["The highest energy at which Cs 5p holds most of the states is −7.42 eV, with no empty range between that and the next filled states. The highest energy at which K 3p holds most of the states is −11.72 eV, and the next band begins 1.15 eV above that.", "The rest of the states lies in shells that aren't named, such as most elements' outer s, or in no orbital, as between the atoms. At the conduction-band bottom it is so large that the named shells are a poor description. Most metals' empty p shells aren't projected on, so their neighbours' counts and shares take in part of that weight."]}, "run_times": {"this_property": ["Our DFT code, r²SCAN+U single point with density of states (100 atoms, 36 k-points, 144-point k-mesh for the density of states, spin-polarised): 10 min on 32 vCPUs (AMD EPYC)."]}}